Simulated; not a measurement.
{"formula": "BaCaAuBi", "space_group": "F-43m", "property": "band gap", "method": {"name": "HSE06, without phonons or spin–orbit coupling, but for the values that name the coupling", "program": "dft", "known_error": "In our tests on 56 compounds of Tl, Pb or Bi, HSE06 without spin–orbit coupling missed the measured gap by 0.5 eV on average, and was usually too wide."}, "notes": ["HSE06's band edges were sought on its k-mesh, at points where the ground state's bands lie at or near their edges, and where its own levels pointed to a narrower gap. So a place that symmetry doesn't fix is usually taken from those bands, and is only rough.", "The change that spin–orbit coupling makes to the gap is from HSE06 made self-consistent with it.", "In our tests on 16 gaps under 4 eV, HSE06 with the coupling was 0.2 eV narrower than measured on average, and it can be 1 eV narrower in an ionic crystal.", "Coordinates of k are in the reciprocal axes of the conventional cell."], "values": {"band_gap_eV": 0.63, "gap_type": "indirect", "valence_top_at": "L", "conduction_bottom_at": "near k = (0.42, 0.03, 0)", "least_direct_gap_eV": 1.03, "least_direct_gap_at": "L", "band_gap_with_spin_orbit_eV": 0.46, "least_direct_gap_with_spin_orbit_eV": 0.67}, "structure": {"cell": {"a": 7.942}, "sites": [["Ba", "4a", 0, 0, 0], ["Ca", "4b", 0.5, 0.5, 0.5], ["Au", "4c", 0.25, 0.25, 0.25], ["Bi", "4d", 0.75, 0.75, 0.75]], "relaxed_in": "r²SCAN+rVV10", "starting_structure": "a calculated one from the Alexandria database"}, "ground_state": {"method": "r²SCAN+rVV10", "program": "dft", "energy_above_hull_meV_per_atom": 84, "band_gap_eV": 0.59, "band_gap_with_spin_orbit_eV": 0.43, "magnetic_order": "none"}, "notes_on_the_results": {"notes": ["The coupling changes the ground state's gap by at most a third, and on average narrows its direct gaps by under a third of the least one, so the bands are taken not to be inverted by it."]}, "run_times": {"this_property": ["HSE06 single point with band energies (4 atoms, 5×5×5 k-mesh, bands at 3 k-points): 20 s on 16 vCPUs (AMD EPYC).", "HSE06+SOC single point with band energies (4 atoms, 5×5×5 k-mesh, bands at 3 k-points): 90 s on 16 vCPUs (AMD EPYC).", "Together these used 29 vCPU-minutes."]}}